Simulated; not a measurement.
{"formula": "Zn4Te3Se", "space_group": "P-43m", "property": "point defect", "of": {"defect": "Eu on Zn's site"}, "method": {"name": "r²SCAN+rVV10 supercell at one k-point, searched from several starting structures in PBEsol, corrected for its size, and set against HSE06's band edges", "program": "VASP 6.6.1, with our DFT code for the band edges and the permittivity, and pydefect 0.10.1 for the correction", "known_error": "Levels of a 4f shell weren't checked against measurement, but in r²SCAN Eu's lay 1.1 and 2.9 eV nearer the valence band, in two crystals, than an empirical model of spectra puts them; formation energies were 0.5 eV off for Schottky and Frenkel pairs, nearly all in halides, and a like calculation of neutral oxygen vacancies was 0.8 eV off."}, "notes": ["Charges from +3 to −1 were calculated, in a supercell of 48 atoms whose images lie 10.3 Å apart. There, at one mean-value k-point, away from Γ, VASP relaxed 18 defect structures with PBEsol, and then, with r²SCAN+rVV10, the best at each charge that the defect held. A relaxation stops, often at its first step in the second functional, once it is predicted to gain under 4 meV more in the first or 8 meV in the second, and that gain is counted. One that runs out of steps may have up to 50 meV left. The size correction (after Kumagai and Oba) uses a static permittivity of 10.2.", "Where Eu has a partly filled d or f shell, its levels are less sure, since r²SCAN misplaces such a shell. Spin–orbit coupling is left out, though it is strong in the f shell of Eu.", "The remaining notes are on the crystal's structure and ground state.", "The gap in r²SCAN+rVV10 is typically 20 to 30% too narrow, by our tests.", "With spin–orbit coupling a gap in r²SCAN+rVV10 is usually too narrow, so it needn't be nearer the real one than the gap without."], "caution": "Some of these results are doubtful; see the notes after them.", "values": {"host_band_gap_eV": 2.08, "stable_charges": [1, 0], "transition_levels": [{"charges": "+1/0", "above_valence_band_eV": 0.21, "below_conduction_band_eV": 1.87}], "formation_energy_with_fermi_level_at_valence_band_top_eV": {"+2": 2.37, "+1": 1.65, "0": 1.86, "-1": 4.7}, "formation_energy_with_fermi_level_in_mid_gap_eV": 1.86, "growth_for_these_energies": {"favours_the_defect": "most", "chemical_potentials_from_elements_at_0_K_eV": {"Eu": -4.12, "Zn": -1.07}, "in_equilibrium_with": ["the phases into which the crystal would decompose, in its place", "solid ZnTe from the Materials Project", "solid EuSe from the Materials Project"]}, "unpaired_electrons": {"+1": 6, "0": 7}, "capture_of_a_carrier": {"charge_before": 1, "captures": "electron", "zero_phonon_line_eV": 1.87, "relaxation_energy_eV": 0.13, "mean_phonon_energy_meV": null, "huang_rhys_factor": null, "classical_barrier_to_nonradiative_capture_eV": null, "emission_peak_if_radiative_eV": 1.74, "emission_width_at_300_K_eV": 0.19}}, "structure": {"cell": {"a": 5.974}, "sites": [["Zn", "4e", 0.2406, 0.2406, 0.2406], ["Te", "3c", 0, 0.5, 0.5], ["Se", "1a", 0, 0, 0]], "relaxed_in": "r²SCAN+rVV10", "starting_structure": "an ordered model of a disordered alloy, made by putting other elements into a structure from the Materials Project or the Crystallography Open Database and relaxing it with the learned potential PET-OMat"}, "ground_state": {"method": "r²SCAN+rVV10", "program": "our DFT code", "energy_above_hull_meV_per_atom": 18, "magnetic_order": "none"}, "notes_on_the_results": {"notes": ["Aligned by the mean electrostatic potential, HSE06's valence-band top lies 0.27 eV below r²SCAN+rVV10's, and its conduction-band bottom 0.24 eV above r²SCAN+rVV10's, whose gap is 1.58 eV with the supercell's settings. These values leave out spin–orbit coupling, which narrows the ground state's gap by 0.24 eV. Unless it is said below, a deep level stays put while those edges move, so its depth changes by that edge's shift.", "At a charge of +1, with six unpaired electrons and 93% of the atoms' spin on one Eu, it has 1 Se at 2.82 Å, 4 Te at 2.99 to 3.54 Å and 3 Zn at 3.17 to 3.32 Å, where Zn had 1 Se at 2.49 Å and 3 Te at 2.62 Å, and lies 1.5 Å off the site. At a charge of 0, with seven unpaired electrons and 99% of the atoms' spin on one Eu, it has 1 Se at 2.85 Å and 3 Te at 3.06 to 3.08 Å, where Zn had 1 Se at 2.49 Å and 3 Te at 2.62 Å, and lies 0.5 Å off the site, and one Se atom has moved 0.8 Å away from the defect's site.", "These energies put the crystal 18 meV per atom above its competing phases of other formulas, which is within the functional's error, so it is taken as level with them, which narrows the chemical potentials' range or fixes them.", "At a charge of +1 the defect can capture an electron from the conduction-band bottom, which frees 1.87 eV. The atoms then move, by 18.2 amu^½ Å in mass-weighted distance, and give 0.13 eV to phonons, so the emission peaks at 1.74 eV. Of that relaxation, 0.05 eV is the correction for the cell's size, mostly for the ions' polarisation beyond it. The motion and its forces are only those within the cell. They relax too little within the cell for the phonons' energy to be told from noise, but by a classical estimate the band is 0.19 eV wide at half its height at 300 K. As it came, that energy is 12 meV, for a Huang–Rhys factor of 10.9, which is only for information. The two states' parabolas cross 5.9 eV up, which is the classical barrier to capture without light. Any error in HSE06's gap passes into these energies. This isn't the light of a transition within Eu's own d or f shells, which wasn't calculated. With so little relaxation the barrier can't be told from noise either. In our tests in GaN, this method's emission peaks were 0.15 to 0.9 eV too low.", "At a charge of +2 and −1, where it isn't stable, the last carriers may be the band's own, which only so small a cell holds near the defect. The level (+1/0) lies inside r²SCAN's own valence band, and would leave the gap if it moved with that edge to HSE06's. Each charge's spin was set by Hund's rule. Only the nearest neighbours are listed, so longer bonds may be left out."]}, "run_times": {"this_property": ["Our DFT code, r²SCAN single point, 2 runs (8 atoms): 5 s (54 k-points) and 8 s (256 k-points) on 4 vCPUs (AMD EPYC 9R45).", "Our DFT code, r²SCAN single point with band energies, 3 runs (8 atoms): from 6 s (5×5×5 k-mesh, bands at 4 k-points) to 14 s (54 k-points, bands at 19 k-points) on 4 vCPUs, summing to 33 s.", "Our DFT code, HSE06 single point with band energies (8 atoms, 54 k-points, bands at 1 k-point): 15 s on 16 vCPUs (AMD EPYC).", "Our DFT code, r²SCAN DFPT Γ-point phonons, permittivity and Born charges with their ground state (8 atoms, 5×5×5 k-mesh, 5×5×5 k-mesh for the density and further k-points of its own for the field's response): 30 s on 16 vCPUs (AMD EPYC).", "pydefect, finite-size charge corrections, 20 runs: 2 to 3 s each on 4 vCPUs, summing to 45 s.", "Its runs, timed or not, include those on the perfect crystal, and any on an element, but not those behind its hull of competing phases."]}}